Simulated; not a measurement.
{"formula": "CoGa2Al", "space_group": "Cmcm", "property": "relaxed structure and formation energy", "method": {"name": "r²SCAN", "program": "dft", "known_error": "On magnetic metals in our tests, it missed measured formation enthalpies by 0.08 eV per atom and volumes by 2% on average. Its competing phases and elements may have used one too. Put on one zero, their energies agreed within 0.13 meV per atom in nine of ten, but about one magnetic run in fifty ended in another state."}, "notes": ["A learned potential took the relaxation's first steps, and DFT finished it. No distortion of lower symmetry was looked for, except any that an order of spins or orbitals brings, so the crystal may be unstable against one.", "The hull is built from a list of measured and predicted phases of these elements, in the same method. Most of those were relaxed by a learned potential and then loosely by DFT, which in a few left the potential's cell as it was.", "In our tests the cohesive energies of 22 transition metals missed by 0.4 eV per atom on average, and a compound carries its elements' errors in proportion.", "The states at the Fermi level are averaged over about 0.1 eV.", "The formation energy is relative to ferromagnetic fcc Co (lower in r²SCAN than its usual form), α-Ga and fcc Al.", "Our list of phases has no other structure of this formula, so none was compared.", "r²SCAN puts the magnetic metals Cr, Fe and Co too low in energy beside many of their compounds, so one that has been made can seem unstable, most of all where that element is among its competing phases. In our tests, the formation energies of CoSb, Co₂P, Zr₂Co, HfCo₂, FeGe, FeSi and Cr₃Si lay about 0.1 to 0.2 eV per atom above measured ones, but those of Pt's alloys with Cr or Fe (CrPt₃, FePt, FePt₃ and Fe₃Pt) lay about as far below.", "r²SCAN can give a metal moments that are too large, or that the real one lacks, and can choose the wrong order."], "values": {"formation_energy_eV_per_atom": -0.182, "energy_above_hull_meV_per_atom": 87, "cohesive_energy_eV_per_atom": 3.68, "band_gap_eV": 0.0, "states_at_fermi_level_per_eV_per_atom": 0.26, "unenhanced_sommerfeld_coefficient_mJ_per_K2_per_mol_of_atoms": 0.62, "density_g_per_cm3": 6.74, "volume_Å3_per_atom": 13.88, "magnetic_order": "antiferromagnetic", "kind_of_order_is_decided_in_this_method": true, "net_moment_μB_per_formula_unit": 0.0, "dimensions_of_bonding": 3, "is_polar": false, "nearest_neighbours_Å": {"Co–Ga": 2.44, "Co–Al": 2.49}, "neighbours": {"Co": "6 Ga (4 at 2.44 and 2 at 2.59 Å) and 3 Al (2 at 2.49 and 1 at 2.55 Å)", "Ga": "3 Co (2 at 2.44 and 1 at 2.59 Å), 5 Ga (1 at 2.57, 2 at 2.61 and 2 at 3.06 Å) and 4 Al (2 at 2.83 and 2 at 2.90 Å)", "Al": "3 Co (2 at 2.49 and 1 at 2.55 Å), 8 Ga (4 at 2.83 and 4 at 2.90 Å) and 2 Al at 3.06 Å"}, "shortest_distances_of_other_pairs_Å": {"Co–Co": 3.06}, "lowest_mixture_of_other_formulas": [{"formula": "CoAl", "space_group": "Pm-3m", "share_of_atoms": 0.5, "formation_energy_eV_per_atom": -0.537, "structure_is_from": "the Materials Project"}, {"formula": "Ga", "share_of_atoms": 0.5}], "energy_above_that_mixture_meV_per_atom": 87}, "structure": {"cell": {"a": 3.064, "b": 9.016, "c": 8.043}, "sites": [["Co", "4c", 0, 0.235, 0.25], ["Ga", "8f", 0, 0.3619, 0.5395], ["Al", "4c", 0, 0.9522, 0.25]], "relaxed_in": "r²SCAN", "before_relaxation": {"source": "a calculated one from the Alexandria database", "space_group": "Cmcm", "cell": {"a": 3.204, "b": 9.001, "c": 7.994}, "sites": [["Co", "4c", 0, 0.2347, 0.25], ["Ga", "8f", 0, 0.3604, 0.542], ["Al", "4c", 0, 0.9503, 0.25]]}}, "notes_on_the_results": {"notes": ["Its electrons could fill whole bands, but these overlap the next by at least 0.84 eV."]}, "run_times": {"relaxation_and_ground_state": ["The learned potential PET-OMat, first guess at the structure, which DFT may not use (8 atoms): 7 s on 4 vCPUs (AMD EPYC).", "r²SCAN single point, 6 runs (8 atoms): from 8 s (80 k-points, spin-polarised) to 22 s (288 k-points, spin-polarised, light settings) on 4 vCPUs (AMD EPYC), summing to 74 s.", "r²SCAN single point, 11 runs (spin-polarised): from 8 s (16 atoms, 144 k-points, light settings) to 27 s (32 atoms, 72 k-points, light settings) on 16 vCPUs (AMD EPYC), summing to 2.9 min.", "r²SCAN relaxation, 2 runs (8 atoms, spin-polarised): 12 s (324 k-points, 7 steps) and 28 s (768 k-points, 5 steps) on 16 vCPUs (AMD EPYC).", "r²SCAN single point with band energies (8 atoms, 768 k-points, bands at 318 k-points, spin-polarised): 28 s on 16 vCPUs (AMD EPYC).", "Together these used 69 vCPU-minutes."]}}